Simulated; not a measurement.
{"material": "amorphous Ni₈₈P₁₂", "nominal_atomic_percent": {"Ni": 88, "P": 12}, "how_its_cells_were_made": "The learned potential PET-MAD-S 1.6 cooled 6 melts of about 100 atoms (starting temperature 1500 to 1700 K) at 17 to 19 K/ps, with its pressure corrected to DFT's, to 45% of their starting temperature, and then to 300 K in a few ps. VASP, in r²SCAN at one k-point, with collinear spin from a ferromagnetic start, then relaxed each glass's atoms and volume at 0 K. So fast a quench leaves more disorder than a real glass has, and the composition may really crystallise or unmix.", "cell": "Number 1 of 6. One cell's values scatter about the glass's.", "atoms_in_the_cell": {"Ni": 88, "P": 12}, "structure": {"method": "A learned potential's quench, relaxed in r²SCAN by VASP.", "cubic_cell_side_angstrom": 10.254, "positions_angstrom": {"Ni": [[6.59, 0.03, 5.33], [3.99, 5.28, 0.84], [5.82, 1.41, 3.43], [0.92, 4.82, 3.75], [3.18, 4.91, 2.98], [8.47, 2.53, 0.36], [4.26, 1.98, 8.33], [0.65, 4.28, 6.57], [0.64, 0.0, 9.82], [8.62, 6.75, 0.41], [5.85, 2.19, 6.07], [4.46, 7.6, 0.36], [2.32, 5.8, 7.47], [9.96, 0.91, 1.71], [10.24, 8.44, 4.25], [5.6, 5.97, 9.35], [8.43, 7.69, 2.65], [4.65, 5.96, 6.94], [2.35, 6.27, 9.68], [2.98, 2.85, 0.12], [2.27, 0.8, 1.31], [6.24, 8.95, 3.01], [9.78, 4.78, 0.23], [2.46, 7.04, 1.6], [7.41, 9.17, 7.4], [9.21, 3.81, 4.47], [8.46, 0.23, 9.45], [1.89, 2.79, 2.6], [6.22, 3.86, 8.16], [4.15, 3.21, 4.6], [9.27, 7.82, 6.64], [1.64, 4.71, 1.16], [7.74, 8.26, 4.86], [9.89, 2.2, 6.42], [5.88, 4.7, 2.16], [4.74, 1.03, 0.92], [3.14, 3.46, 6.83], [9.21, 8.28, 8.95], [2.65, 5.11, 5.28], [7.24, 0.41, 1.31], [2.56, 9.23, 4.38], [3.78, 9.19, 2.21], [0.18, 6.51, 2.31], [3.39, 1.14, 3.49], [0.64, 2.5, 0.15], [4.25, 2.98, 2.22], [7.86, 1.47, 7.4], [6.69, 3.83, 4.19], [6.49, 1.63, 9.46], [10.13, 10.05, 7.57], [2.63, 9.84, 7.6], [8.98, 3.8, 8.45], [9.97, 3.46, 2.16], [4.82, 5.51, 4.54], [8.32, 5.14, 2.34], [2.54, 8.88, 10.16], [2.14, 6.98, 3.83], [6.75, 6.41, 3.64], [9.04, 6.19, 4.46], [0.0, 6.02, 8.44], [7.36, 4.68, 0.11], [1.09, 8.95, 2.09], [6.5, 6.85, 1.33], [3.78, 4.51, 8.79], [0.8, 6.54, 5.75], [3.7, 1.08, 5.94], [0.56, 7.54, 0.2], [4.54, 6.92, 2.72], [6.88, 8.33, 9.68], [1.28, 0.59, 5.66], [4.86, 9.17, 6.8], [5.21, 7.81, 4.91], [8.06, 2.28, 2.83], [1.43, 4.14, 8.91], [1.28, 7.97, 8.15], [4.72, 9.82, 9.2], [1.76, 2.82, 4.98], [9.12, 9.07, 0.96], [9.0, 10.23, 5.56], [3.79, 7.65, 8.36], [10.0, 1.63, 4.04], [7.82, 3.79, 6.37], [3.02, 7.6, 6.08], [7.83, 6.18, 8.39], [6.98, 6.2, 6.06], [8.49, 9.98, 3.25], [1.64, 1.83, 7.93], [5.27, 3.5, 0.02]], "P": [[7.9, 1.9, 5.02], [5.87, 0.64, 7.61], [9.77, 1.78, 8.65], [6.05, 7.47, 7.74], [5.64, 9.28, 0.96], [5.63, 4.29, 6.1], [2.83, 0.77, 9.48], [1.08, 8.74, 6.13], [6.43, 2.51, 1.49], [9.09, 5.54, 6.61], [1.33, 0.47, 3.31], [4.67, 9.87, 4.37]]}}, "density": {"method": "The volume that VASP's r²SCAN gave after the learned potential's quench.", "known_error": "Against 31 measured amorphous metals it was 3% high on average, and its root-mean-square error in a change was 9%.", "g_per_cm3": 8.53}}